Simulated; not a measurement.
{"formula": "La2Mg4NiIr", "space_group": "Amm2", "property": "plasma frequency and Fermi velocity", "method": {"name": "r²SCAN", "program": "The DFT code and BoltzTraP2 26.3.1", "known_error": "In our tests on 28 metals, its plasma frequencies missed the measured ones by 13% in the median and were mostly too high, most of all in the magnets Fe and FeSn, at 1.7 and 2.6 times the measured."}, "notes": ["BoltzTraP2 interpolated the bands from 1367 irreducible k-points. The sums over the Fermi surface are at 300 K, without spin–orbit coupling. The plasma frequency is Drude's, unscreened. All electrons are taken to have one mean free path λ, which isn't calculated. Correlations that make electrons heavier are left out."], "structure": {"cell": {"a": 8.42, "b": 4.181, "c": 10.279}, "sites": [["La", "2a", 0, 0, 0], ["La", "2b", 0.5, 0, 0.1245], ["Mg", "4c", 0.1935, 0, 0.7176], ["Mg", "4c", 0.3044, 0, 0.4034], ["Ni", "2a", 0, 0, 0.2858], ["Ir", "2b", 0.5, 0, 0.8352]], "relaxed_in": "r²SCAN", "starting_structure": "a calculated one from the Open Quantum Materials Database"}, "values": {"plasma_frequency_eV": 2.98, "rms_fermi_velocity_1e5_m_per_s": 3.46, "resistivity_times_mean_free_path_1e-16_ohm_m2": 20.8, "lowest_plasma_frequency_eV": 2.12, "highest_plasma_frequency_eV": 3.65, "resistivity_times_mean_free_path_along_best_axis_1e-16_ohm_m2": 14.9, "resistivity_times_mean_free_path_along_worst_axis_1e-16_ohm_m2": 37.1}, "ground_state": {"method": "r²SCAN", "program": "dft", "energy_above_hull_meV_per_atom": 1, "magnetic_order": "none"}, "notes_on_the_results": {"notes": ["The plasma frequency is 3.65 eV along b, 2.96 along a and 2.12 along c, with a root mean square of 2.98. On their own k-mesh, these sums have 0.64 states per eV and atom at the Fermi level.", "The resistivity times λ is 14.9 × 10⁻¹⁶ Ω m² along b, 20.1 along a and 37.1 along c, with a harmonic mean of 20.8."]}, "run_times": {"this_property": ["r²SCAN single point with band energies (8 atoms, 240 k-points, bands at 88 k-points): 32 s on 4 vCPUs (AMD EPYC).", "r²SCAN single point with band energies, 6 runs (8 atoms, 240 k-points): from 14 s (bands at 204 k-points) to 36 s (bands at 1,367 k-points) on 16 vCPUs (AMD EPYC), summing to 2.3 min.", "BoltzTraP2, band interpolation and Boltzmann transport, 4 runs (8 atoms, 5 bands): from 3 s (88 irreducible k-points) to 11 s (1,367 irreducible k-points) on 4 vCPUs (AMD EPYC), summing to 22 s.", "Together these used 40 vCPU-minutes."]}}